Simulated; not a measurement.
{"formula": "AlNSCl3", "space_group": "P2_1/c", "property": "orbital make-up of the electronic states", "method": {"name": "r²SCAN+rVV10, with Löwdin's projections of the states", "program": "our DFT code", "known_error": "In our tests on 61 crystals, our DFT code and VASP agreed within 0.05 eV on a centre and 1 point on a share nine times in ten, but another choice of orbitals often changes a share by 10 to 60% of itself, and typically moves a centre by 0.1 eV, or by 0.3 for an early metal's d and 0.7 for a metal's p."}, "notes": ["Our DFT code projects the states on free atoms' orbitals, made orthogonal by Löwdin's method, and our own script averages over energy, so counts and shares are approximate.", "A shell's centre is the mean energy of the middle 80% of its filled states, over all its element's atoms, and its marks are the means around their 10% and 90% points. Its count includes its share of the bonds, so a formally empty shell has one too.", "What a shell has below the lowest energy that is counted, as in the 2s bands of N, O and F, is left out, so its count can be short.", "Energies are from the valence-band top, and states are counted down to −12 eV. A shell may have gaps between its marks, so its centre is a mean and needn't be a level. Weight in a distant band can pull a mark far out, and the centre too.", "The shares of the highest filled and the lowest empty state are means over any states that are degenerate with them. Those within 0.3 eV can differ, since a flatter band nearby can outweigh that state.", "The rest of the states lies in shells that aren't named, such as most elements' outer s, or in no orbital, as between the atoms.", "The remaining notes are on the crystal's structure and ground state.", "In a crystal of molecules, the gap in r²SCAN+rVV10 was typically 35 to 45% narrower than by G₀W₀ in our tests."], "values": {"filled_shells": {"Al 3p": {"electrons_per_atom": 0.9, "centre_eV": -2.63, "lower_mark_eV": -6.0, "upper_mark_eV": -1.1}, "N 2p": {"electrons_per_atom": 3.7, "centre_eV": -4.48, "lower_mark_eV": -8.0, "upper_mark_eV": -1.3}, "S 3p": {"electrons_per_atom": 3.0, "centre_eV": -3.78, "lower_mark_eV": -7.5, "upper_mark_eV": -0.5}, "Cl 3p": {"electrons_per_atom": 5.5, "centre_eV": -1.3, "lower_mark_eV": -3.0, "upper_mark_eV": -0.2}}, "shares_within_0.3_eV_of_the_valence_band_top_percent": {"Cl 3p": 90, "S 3p": 8, "N 2p": 1, "Al 3p": 1, "the rest": 1}, "shares_within_0.3_eV_of_the_conduction_band_bottom_percent": {"S 3p": 52, "N 2p": 40, "Cl 3p": 3, "Al 3p": 1, "the rest": 4}, "shares_of_the_highest_filled_state_percent": {"Cl 3p": 85, "S 3p": 13, "N 2p": 1, "Al 3p": 1, "the rest": 1}, "shares_of_the_lowest_empty_state_percent": {"S 3p": 52, "N 2p": 39, "Cl 3p": 3, "Al 3p": 1, "the rest": 5}}, "structure": {"cell": {"a": 7.264, "b": 9.389, "c": 9.314, "beta": 117.49}, "sites": [["Al", "4e", 0.2609, 0.1318, 0.1606], ["N", "4e", 0.3958, 0.0439, 0.0463], ["S", "4e", 0.3488, 0.5351, 0.3744], ["Cl", "4e", 0.0872, 0.5271, 0.7086], ["Cl", "4e", 0.1095, 0.18, 0.5439], ["Cl", "4e", 0.4524, 0.6726, 0.1277]], "relaxed_in": "r²SCAN+rVV10", "starting_structure": "a calculated one from the Materials Cloud three-dimensional crystals database, as copied in the data set Massive Atomic Diversity"}, "ground_state": {"method": "r²SCAN+rVV10", "program": "our DFT code", "energy_above_hull_meV_per_atom": 180, "magnetic_order": "none"}, "run_times": {"this_property": ["Our DFT code, r²SCAN+rVV10 single point with density of states (24 atoms, 36 k-points, 336-point k-mesh for the density of states): 96 s on 16 vCPUs (Intel Xeon)."]}}